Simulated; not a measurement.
{"formula": "Rb3NaAg2Bi2", "space_group": "Pm", "property": "effective masses", "method": {"name": "r²SCAN+rVV10 without spin–orbit coupling or phonons, as the bare bands' conductivity masses, averaged over each edge's carriers at 300 K", "program": "The DFT code and BoltzTraP2 26.3.1", "known_error": "Without spin–orbit coupling, masses in compounds of Tl, Pb, Bi, Po or At can be far off, and in our tests on two lead chalcogenides were about four times the measured ones or more."}, "notes": ["A carrier's mass is the harmonic mean over directions.", "The distance to the next band is the least at one k-point, among the states within 0.1 eV of the edge.", "Spin–orbit coupling on its heavy atoms can change the masses markedly.", "Coordinates of k are in the reciprocal axes of the conventional cell.", "The remaining notes are on the crystal's structure and ground state.", "With spin–orbit coupling a gap in r²SCAN+rVV10 is usually too narrow, so it needn't be nearer the real one than the gap without."], "caution": "The crystal's structure or ground state is in some doubt; see the notes after the results.", "structure": {"cell": {"a": 6.498, "b": 6.245, "c": 7.255, "beta": 103.53}, "sites": [["Rb", "1a", 0, 0, 0], ["Rb", "1a", 0.3789, 0, 0.6765], ["Rb", "1b", 0.107, 0.5, 0.348], ["Na", "1b", 0.7419, 0.5, 0.6647], ["Ag", "2c", 0.5533, 0.2423, 0.1892], ["Bi", "1a", 0.8226, 0, 0.4648], ["Bi", "1b", 0.3271, 0.5, 0.9016]], "relaxed_in": "r²SCAN+rVV10", "starting_structure": "a calculated one from the Open Quantum Materials Database"}, "values": {"electron_mass_mₑ": 0.22, "electron_masses_by_direction_mₑ": {"along b": 0.19, "at 4° from [101]": 0.2, "at 2° from [10−1]": 0.28}, "electron_density_of_states_mass_mₑ": 0.21, "effective_density_of_conduction_states_at_300_K_per_cm3": 2.3e+18, "conduction_bottom_at": "Γ", "distance_to_the_next_conduction_band_eV": 0.32, "hole_mass_mₑ": 2.5, "hole_masses_by_direction_mₑ": {"at 3° from the normal to the ab plane": 1.6, "along b": 2.6, "at 3° from a": 5.2}, "hole_density_of_states_mass_mₑ": 4.3, "effective_density_of_valence_states_at_300_K_per_cm3": 2.3e+20, "valence_top_at": "zone-boundary point k = (0.5, 0, −0.5)", "distance_to_the_next_valence_band_eV": 0.04}, "ground_state": {"method": "r²SCAN+rVV10", "program": "dft", "energy_above_hull_meV_per_atom": 31, "magnetic_order": "none"}, "notes_on_the_results": {"notes": ["The remaining notes are on the crystal's structure and ground state.", "At its size, the gap in r²SCAN+rVV10 is typically 20 to 40% too narrow, by our tests, and can be under half the real one."]}, "run_times": {"this_property": ["r²SCAN+rVV10 single point with band energies, 6 runs (8 atoms, 36 k-points): from 7 s (bands at 63 k-points) to 33 s (bands at 265 k-points) on 16 vCPUs, summing to 2.1 min.", "r²SCAN+rVV10 single point with band energies (8 atoms, 36 k-points, bands at 1 k-point): 17 s on 4 vCPUs (Intel Xeon).", "BoltzTraP2, band interpolation and Boltzmann transport (8 atoms, 6 bands, 733 irreducible k-points): 25 s on 4 vCPUs (Intel Xeon).", "Together these used 36 vCPU-minutes."]}}